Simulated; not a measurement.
{"formula": "C11H10Br2O2", "space_group": "P-1", "property": "orbital make-up of the electronic states", "method": {"name": "r²SCAN+rVV10, with Löwdin's projections of the states", "program": "our DFT code", "known_error": "In our tests on 61 crystals, our DFT code and VASP agreed within 0.05 eV on a centre and 1 point on a share nine times in ten, but another choice of orbitals often changes a share by 10 to 60% of itself, and typically moves a centre by 0.1 eV, or by 0.3 for an early metal's d and 0.7 for a metal's p."}, "notes": ["Our DFT code projects the states on free atoms' orbitals, made orthogonal by Löwdin's method, and our own script averages over energy, so counts and shares are approximate.", "A shell's centre is the mean energy of the middle 80% of its filled states, over all its element's atoms, and its marks are the means around their 10% and 90% points. Its count includes its share of the bonds, so a formally empty shell has one too.", "What a shell has below the lowest energy that is counted, as in the 2s bands of N, O and F, is left out, so its count can be short.", "Energies are from the valence-band top, and states are counted down to −12 eV. A shell may have gaps between its marks, so its centre is a mean and needn't be a level. Weight in a distant band can pull a mark far out, and the centre too.", "The shares of the highest filled and the lowest empty state are means over any states that are degenerate with them. Those within 0.3 eV can differ, since a flatter band nearby can outweigh that state.", "The rest of the states lies in shells that aren't named, such as most elements' outer s, or in no orbital, as between the atoms.", "These states are calculated without spin–orbit coupling, which would split Br 4p.", "The remaining notes are on the crystal's structure and ground state.", "In a crystal of molecules, the gap in r²SCAN+rVV10 was typically 35 to 45% narrower than by G₀W₀ in our tests."], "values": {"filled_shells": {"C 2p": {"electrons_per_atom": 2.7, "centre_eV": -4.51, "lower_mark_eV": -8.4, "upper_mark_eV": -1.0}, "H 1s": {"electrons_per_atom": 0.7, "centre_eV": -4.97, "lower_mark_eV": -8.8, "upper_mark_eV": -2.5}, "O 2p": {"electrons_per_atom": 4.5, "centre_eV": -3.69, "lower_mark_eV": -7.9, "upper_mark_eV": -0.8}, "Br 4p": {"electrons_per_atom": 5.1, "centre_eV": -1.84, "lower_mark_eV": -4.9, "upper_mark_eV": -0.6}}, "shares_within_0.3_eV_of_the_valence_band_top_percent": {"C 2p": 64, "Br 4p": 29, "O 2p": 5, "H 1s": 2, "the rest": 1}, "shares_within_0.3_eV_of_the_conduction_band_bottom_percent": {"C 2p": 77, "Br 4p": 8, "O 2p": 2, "H 1s": 2, "the rest": 10}, "shares_of_the_highest_filled_state_percent": {"C 2p": 56, "Br 4p": 40, "H 1s": 2, "O 2p": 2, "the rest": 1}, "shares_of_the_lowest_empty_state_percent": {"C 2p": 77, "Br 4p": 9, "O 2p": 3, "H 1s": 1, "the rest": 10}}, "structure": {"cell": {"a": 7.979, "b": 8.354, "c": 8.842, "alpha": 75.57, "beta": 68.46, "gamma": 86.55}, "sites": [["C", "2i", 0.0709, 0.2142, 0.245], ["C", "2i", 0.0754, 0.2446, 0.3909], ["C", "2i", 0.0771, 0.7807, 0.4643], ["C", "2i", 0.0884, 0.8461, 0.7547], ["C", "2i", 0.1018, 0.7541, 0.2962], ["C", "2i", 0.2366, 0.8375, 0.4677], ["C", "2i", 0.2436, 0.8722, 0.6109], ["C", "2i", 0.2462, 0.4462, 0.7786], ["C", "2i", 0.284, 0.8428, 0.186], ["C", "2i", 0.3297, 0.2813, 0.7812], ["C", "2i", 0.3875, 0.8475, 0.3021], ["H", "2i", -0.005, 0.8061, 0.2512], ["H", "2i", 0.09, 0.8727, 0.8681], ["H", "2i", 0.106, 0.6219, 0.3005], ["H", "2i", 0.1003, 0.4312, 0.8383], ["H", "2i", 0.1907, 0.2356, 0.1323], ["H", "2i", 0.266, 0.969, 0.1238], ["H", "2i", 0.2846, 0.5228, 0.6509], ["H", "2i", 0.2972, 0.5094, 0.8483], ["H", "2i", 0.3676, 0.917, 0.6122], ["H", "2i", 0.4766, 0.9568, 0.2561], ["O", "2i", 0.2537, 0.1495, 0.864], ["O", "2i", 0.4941, 0.7023, 0.3194], ["Br", "2i", 0.293, 0.3237, 0.393], ["Br", "2i", 0.416, 0.743, 0.9994]], "relaxed_in": "r²SCAN+rVV10", "starting_structure": "a measured one from the Crystallography Open Database"}, "ground_state": {"method": "r²SCAN+rVV10", "program": "our DFT code", "energy_above_hull_meV_per_atom": 194, "magnetic_order": "none"}, "notes_on_the_results": {"notes": ["The remaining notes are on the crystal's structure and ground state.", "Its volume ends 7% smaller than in the measured structure from which it began. The calculation leaves out thermal and zero-point expansion."]}, "run_times": {"this_property": ["Our DFT code, r²SCAN+rVV10 single point with density of states (50 atoms, 48 k-points, 392-point k-mesh for the density of states): 2.8 min on 16 vCPUs (Intel Xeon)."]}}